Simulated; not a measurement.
{"formula": "C18H12", "space_group": "C2/c", "property": "Bader charges", "method": {"name": "r²SCAN+rVV10, with Bader's analysis of the density", "program": "our DFT code", "known_error": "In our tests on over 100 crystals, our DFT code's and VASP's mean charges of an element differed by 0.01 e in the median, and by about 0.3 e at most, in perchlorates, where our DFT code's match a calculation with all the electrons."}, "notes": ["A Bader charge is not an oxidation state: in a salt it's usually smaller, and in an alloy it also counts how the atoms share the space.", "Our own script averages the atoms' charges, and gives any maximum of the density on a bond between two like atoms of a non-metal or metalloid to those atoms.", "The remaining notes are on the crystal's structure and ground state.", "In a crystal of molecules, the gap in r²SCAN+rVV10 was typically 35 to 45% narrower than by G₀W₀ in our tests."], "values": {"mean_charges_e": {"C": -0.04, "H": 0.05}, "mean_basin_volumes_Å3": {"C": 10.8, "H": 6.4}}, "structure": {"cell": {"a": 22.443, "b": 6.071, "c": 8.125, "beta": 97.29}, "sites": [["C", "8f", 0.0502, 0.1893, 0.0891], ["C", "8f", 0.0769, 0.3573, 0.0118], ["C", "8f", 0.0846, 0.0078, 0.1518], ["C", "8f", 0.1386, 0.3494, 0.9941], ["C", "8f", 0.145, -0.0038, 0.136], ["C", "8f", 0.1661, 0.4772, 0.4144], ["C", "8f", 0.1738, 0.1656, 0.0569], ["C", "8f", 0.2258, 0.4822, 0.399], ["C", "8f", 0.237, 0.1611, 0.0391], ["H", "8f", 0.0026, 0.1945, 0.101], ["H", "8f", 0.0511, 0.4989, 0.9619], ["H", "8f", 0.0638, 0.1245, 0.7138], ["H", "8f", 0.1388, 0.3387, 0.3662], ["H", "8f", 0.17, 0.1464, 0.6858], ["H", "8f", 0.2451, 0.346, 0.3382]], "relaxed_in": "r²SCAN+rVV10", "starting_structure": "a measured one from the Crystallography Open Database"}, "ground_state": {"method": "r²SCAN+rVV10", "program": "our DFT code", "energy_above_hull_meV_per_atom": 136, "magnetic_order": "none"}, "run_times": {"this_property": ["Our DFT code, r²SCAN+rVV10 single point with Bader charges (60 atoms, 80 k-points): 28 s on 16 vCPUs (Intel Xeon)."]}}